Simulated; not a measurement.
{"material": "amorphous Si₆₉Mg₃₁ oxynitride with 25% N", "nominal_atomic_percent": {"Mg": 12.39, "N": 15.01, "O": 45.03, "Si": 27.58}, "how_its_cells_were_made": "The learned potential PET-MAD-S 1.6 cooled 6 melts of about 100 atoms (starting temperature 3700 to 4400 K) at 82 to 96 K/ps, with its pressure corrected to DFT's, to 45% of their starting temperature, and then to 300 K in a few ps. VASP, in r²SCAN+rVV10 without spin, then relaxed each glass's atoms and volume at 0 K. Springs kept the hot anions from pairing. So fast a quench leaves more disorder than a real glass has, and the composition may really crystallise or unmix.", "cell": "Number 6 of 6. One cell's values scatter about the glass's.", "atoms_in_the_cell": {"Mg": 12, "N": 14, "O": 45, "Si": 27}, "structure": {"method": "A learned potential's quench, last relaxed in r²SCAN+rVV10 by our DFT code.", "cubic_cell_side_angstrom": 10.53, "positions_angstrom": {"Mg": [[8.78, 0.12, 6.64], [5.49, 5.76, 1.82], [2.09, 6.55, 3.92], [3.69, 0.86, 9.83], [1.08, 1.66, 5.3], [10.43, 3.76, 2.76], [7.96, 8.11, 7.92], [3.97, 3.6, 0.09], [6.38, 2.9, 1.78], [8.28, 9.26, 0.61], [1.41, 3.06, 9.99], [9.5, 1.32, 1.15]], "N": [[0.3, 8.34, 3.22], [10.14, 2.19, 9.75], [7.99, 0.7, 10.11], [8.74, 2.26, 7.6], [8.9, 6.91, 1.63], [6.07, 6.95, 8.15], [5.18, 7.11, 0.4], [0.35, 0.63, 7.22], [1.02, 5.73, 2.23], [7.03, 4.52, 7.45], [2.98, 8.72, 4.25], [9.37, 5.61, 3.75], [3.64, 9.44, 10.29], [4.59, 3.99, 2.0]], "O": [[7.44, 7.02, 5.97], [5.46, 0.41, 8.69], [1.65, 8.92, 6.44], [5.43, 1.6, 0.4], [2.62, 2.5, 3.27], [3.29, 4.43, 6.97], [0.95, 5.96, 5.31], [9.15, 10.18, 2.13], [8.61, 2.53, 2.58], [4.36, 0.38, 4.01], [4.74, 3.01, 4.61], [9.39, 4.73, 6.46], [7.21, 4.73, 1.97], [6.54, 1.55, 3.57], [5.38, 5.53, 5.68], [1.08, 3.19, 7.8], [3.31, 5.01, 4.27], [1.33, 9.03, 8.93], [7.92, 5.6, 9.89], [5.75, 8.74, 4.64], [7.32, 3.2, 9.79], [8.43, 8.73, 4.3], [0.54, 2.12, 1.92], [8.79, 8.01, 9.74], [0.53, 10.47, 4.29], [0.19, 3.41, 4.67], [2.77, 1.92, 6.2], [2.27, 4.7, 0.0], [2.69, 1.93, 0.62], [4.79, 8.93, 2.25], [6.82, 6.77, 3.39], [3.34, 6.93, 6.05], [10.48, 5.85, 10.22], [5.28, 4.89, 9.58], [8.81, 0.63, 4.61], [5.71, 1.09, 6.16], [2.13, 10.5, 2.34], [1.91, 7.43, 0.4], [7.08, 9.69, 7.11], [4.27, 9.43, 6.77], [6.29, 9.56, 0.33], [9.64, 8.91, 7.24], [3.42, 7.11, 8.86], [3.3, 2.57, 8.84], [7.85, 3.06, 5.16]], "Si": [[2.71, 2.96, 7.38], [5.61, 10.32, 7.16], [6.88, 4.64, 9.14], [8.08, 1.96, 3.99], [1.57, 9.45, 3.48], [0.58, 9.49, 7.54], [4.93, 6.61, 9.34], [10.29, 6.78, 2.71], [8.47, 2.12, 9.34], [5.29, 1.52, 4.67], [1.37, 5.91, 0.56], [3.82, 3.64, 3.4], [9.57, 9.75, 3.66], [8.23, 3.61, 6.65], [2.57, 8.29, 9.71], [4.52, 9.34, 3.74], [6.32, 0.52, 10.14], [2.04, 1.58, 2.04], [3.78, 5.4, 5.82], [3.11, 8.52, 6.03], [7.12, 7.86, 4.6], [10.47, 2.01, 8.05], [10.3, 4.94, 5.14], [9.05, 6.59, 10.45], [6.42, 6.02, 6.82], [8.03, 5.85, 2.72], [4.87, 8.73, 0.64]]}}, "density": {"method": "The volume that VASP's r²SCAN+rVV10 gave after the learned potential's quench.", "known_error": "It was 4% from the measured density (root mean square) in 45 oxide glasses and dense films.", "g_per_cm3": 2.8}, "thermal_conductivity": {"method": "Calculated by the harmonic theory of Allen and Feldman, in r²SCAN+rVV10 without spin, by our plane-wave PAW DFT code. That relaxed the cell's atoms again at its volume, to 0.003 eV/Å, and found its force constants by perturbation theory, at 500 eV and Γ. They were interpolated to 4×4×4 wavevectors, with the long-ranged forces of the Born charges. A mode's diffusivity sums its couplings to the others by the heat flux, and we gave that sum's delta function a Gaussian's standard deviation of 1.5 meV, which is four spacings of the lower half of the modes. The modes have Bose–Einstein statistics, and the structure is frozen at every temperature. Anharmonicity, the long free paths of sound waves, any electrons' heat and a film's interfaces are left out.", "known_error": "It usually reads low, and it failed its check on films. For about 55 bulk oxide glasses at room temperature, it gave a median 0.8 of the measured value, and 0.65 to 1.1 for eight in ten. About a quarter of those were measured as diffusivities, which we multiplied by our own heat capacities. For 19 oxide and nitride films the median was 0.8 too, but that range was 0.5 to 1.6, and it predicted the changes between one laboratory's films no better than assuming none. In–Zn and In–Ga–Zn oxides read 0.45 to 0.75, and no oxide of Hf or Zr could be checked. Other temperatures are nearly unchecked, and the cold values can be much lower still, as Si₃N₄'s was at 100 K.", "at_300_k_w_per_m_k": 1.16, "along_x_y_and_z_at_300_k_w_per_m_k": [1.26, 1.16, 1.07], "by_temperature_w_per_m_k": {"100 K": 0.51, "150 K": 0.761, "200 K": 0.94, "250 K": 1.07, "300 K": 1.16, "400 K": 1.29, "500 K": 1.37, "600 K": 1.41}}, "dielectric_response": {"method": "Perturbation theory in r²SCAN+rVV10 by our DFT code, on a shifted 2×2×2 mesh, with the ions' part from the harmonic modes at Γ. One soft mode can dominate that part in a cell.", "known_error": "These weren't themselves checked against measurements. In 356 oxide cells both constants were a median 2% above those of a method in VASP, whose static constant erred by about 25% against measured oxides. That one was 1.6 to 1.8 times too high for five of nine films with much La or Zr, and only 0.4 to 0.6 of the four highest measured constants, those of Nb₂O₅, SrTa₂O₆, LaLuO₃ and a bismuth borate.", "electronic_dielectric_constant": 2.84, "static_dielectric_constant": 7.19, "mean_born_charges_e": {"Mg": 2.05, "N": -2.1, "O": -1.81, "Si": 3.19}}, "run_times": ["r²SCAN+rVV10 relaxation, perturbation theory with a field and Allen–Feldman sums in our DFT code (98 atoms): 358 s on 16 vCPUs (AMD EPYC)."]}